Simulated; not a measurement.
{"formula": "Ba3VBS7", "space_group": "Pnma", "property": "relaxed structure and formation energy", "method": {"name": "r²SCAN+rVV10", "program": "dft"}, "notes": ["A learned potential took the relaxation's first steps, and DFT finished it. No distortion of lower symmetry was looked for, except any that an order of spins or orbitals brings, so the crystal may be unstable against one.", "The hull is built from a list of measured and predicted phases of these elements, in the same method. Most of those were relaxed by a learned potential and then loosely by DFT, which in a few left the potential's cell as it was.", "In our tests the cohesive energies of 22 transition metals missed by 0.4 eV per atom on average, and a compound carries its elements' errors in proportion.", "A label such as Ba1 counts that element's sites, in the structure's order.", "Our list of phases has no other structure of this formula, so none was compared.", "The gap in r²SCAN+rVV10 is typically 20 to 30% too narrow, by our tests."], "values": {"formation_energy_eV_per_atom": -1.713, "energy_above_hull_meV_per_atom": 0, "cohesive_energy_eV_per_atom": 5.0, "band_gap_eV": 1.47, "gap_is_direct": false, "least_direct_gap_eV": 1.49, "density_g_per_cm3": 3.75, "volume_Å3_per_atom": 25.79, "magnetic_order": "none", "dimensions_of_bonding": 3, "is_polar": false, "nearest_neighbours_Å": {"B–S": 1.82, "V–S": 2.12, "Ba–S": 3.07}, "neighbours": {"Ba1 and Ba2": "9 S at 3.11 to 3.54 Å", "Ba3": "10 S at 3.07 to 3.55 Å", "V": "4 S (2 at 2.12, 1 at 2.14 and 1 at 2.15 Å) [VS₄ tetrahedron, angles 105 to 113°]", "B": "3 S (2 at 1.82 and 1 at 1.83 Å)", "S1, S3 and S4": "1 V at 2.12 to 2.15 Å and 4 Ba at 3.11 to 3.55 Å", "S2 and S5": "1 B at 1.82 to 1.83 Å and 4 Ba at 3.07 to 3.54 Å"}, "shortest_distances_of_other_pairs_Å": {"Ba–B": 3.43, "Ba–V": 3.64}, "lowest_mixture_of_other_formulas": [{"formula": "Ba3V2S8", "space_group": "R-3m", "share_of_atoms": 0.542, "formation_energy_eV_per_atom": -1.718, "structure_is_from": "OQMD"}, {"formula": "Ba7B4S13", "space_group": "C2/c", "share_of_atoms": 0.4, "formation_energy_eV_per_atom": -1.761, "structure_is_from": "the Materials Project"}, {"formula": "BaB2S4", "space_group": "Cc", "share_of_atoms": 0.058, "formation_energy_eV_per_atom": -1.165, "structure_is_from": "the Materials Project"}], "energy_above_that_mixture_meV_per_atom": -10}, "structure": {"cell": {"a": 8.863, "b": 6.599, "c": 21.167}, "sites": [["Ba", "4c", 0.0075, 0.25, 0.1037], ["Ba", "4c", 0.412, 0.25, 0.7751], ["Ba", "4c", 0.4911, 0.25, 0.0774], ["V", "4c", 0.2373, 0.25, 0.9424], ["B", "4c", 0.2621, 0.25, 0.2258], ["S", "4c", 0.0953, 0.25, 0.8604], ["S", "4c", 0.2076, 0.25, 0.3091], ["S", "4c", 0.4744, 0.25, 0.9197], ["S", "8d", 0.2038, 0.5084, 1.0005], ["S", "8d", 0.2189, 0.5159, 0.6815]], "relaxed_in": "r²SCAN+rVV10", "before_relaxation": {"source": "a guess, made by putting other elements into another crystal's structure, and relaxing or resizing it with learned potentials", "space_group": "Pnma", "cell": {"a": 8.971, "b": 6.679, "c": 21.392}, "sites": [["Ba", "4c", 0.0069, 0.25, 0.1022], ["Ba", "4c", 0.4169, 0.25, 0.7745], ["Ba", "4c", 0.4837, 0.25, 0.079], ["V", "4c", 0.2397, 0.25, 0.9422], ["B", "4c", 0.2586, 0.25, 0.2275], ["S", "4c", 0.1, 0.25, 0.8607], ["S", "4c", 0.2044, 0.25, 0.3098], ["S", "4c", 0.4741, 0.25, 0.9193], ["S", "8d", 0.2054, 0.5071, 0.9996], ["S", "8d", 0.2213, 0.5187, 0.6834]]}}, "notes_on_the_results": {"notes": ["Through its 9 S, Ba1 shares faces with 2 Ba, edges with 6 Ba, 3 V and 1 B, and corners with 8 Ba and 1 B. Through its 9 S, Ba2 shares faces with 4 Ba, edges with 4 Ba, 1 V and 2 B, and corners with 7 Ba, 1 V and 2 B. Through its 10 S, Ba3 shares faces with 6 Ba and 1 V, edges with 2 V and 1 B, and corners with 9 Ba and 1 B. Through its 4 S, V shares a face with 1 Ba, edges with 6 Ba, and a corner with 1 Ba. Through its 3 S, B shares edges with 4 Ba, and corners with 4 Ba.", "The formation energy is relative to bcc Ba, bcc V, α-rhombohedral B and orthorhombic S₈.", "The relaxed crystal is itself among the listed phases, one built by analogy with a form of Ba₃BPS₇.", "No moments survive from a start with parallel spins.", "The band gap is indirect, from a point near k = (0.17, 0, 0) to the zone-boundary point k = (0.5, 0, 0.5). At their nearest, the two edges' k-points lie 0.28 Å⁻¹ apart. The least direct gap lies at a point near k = (0.33, 0, 0). Here k is in the reciprocal axes of the conventional cell."], "on_the_method": {"known_error": "On compounds with a large volume per atom in our tests, it missed measured formation enthalpies by 0.06 eV per atom and volumes by 1.7% on average. Its competing phases and elements may have used any of our builds. Put on one zero, their energies agreed within 0.13 meV per atom in nine of ten, but about one magnetic run in fifty ended in another state."}}, "run_times": {"relaxation_and_ground_state": ["The learned potential PET-OMat, first guess at the structure, which DFT may not use (48 atoms): 10 s on 4 vCPUs (AMD EPYC).", "r²SCAN+rVV10 single point, 2 runs (48 atoms): 27 s (8 k-points, spin-polarised) and 27 s (40 k-points) on 16 vCPUs (AMD EPYC).", "r²SCAN+rVV10 relaxation (48 atoms, 8 k-points, 7 steps): 27 s on 16 vCPUs (AMD EPYC).", "r²SCAN+rVV10 single point with band energies, 2 runs (48 atoms, 8 k-points): 32 s (bands at 22 k-points) and 34 s (bands at 34 k-points) on 16 vCPUs (AMD EPYC).", "Together these used 40 vCPU-minutes."]}}